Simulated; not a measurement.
{"formula": "Mn3Fe3(PO4)4", "space_group": "P2_1", "property": "electric field gradients and quadrupole couplings", "method": {"name": "r²SCAN+U (U = 1.7 eV on Mn and 2.5 eV on Fe)", "program": "dft", "known_error": "In our tests on 74 crystals, none a known magnet or with a U, 83 quadrupole couplings lay typically 10% from the measured ones, but small ones can be far off, and in four salts with nearly degenerate d orbitals Fe's Mössbauer splittings were mostly 1.6 to 3 times too large."}, "notes": ["The gradients are for atoms at rest. Vzz is the tensor's principal value of largest size. A coupling is the size of eQVzz/h, for the isotope's tabulated quadrupole moment Q (Stone, IAEA, INDC(NDS)-0833, 2021). A site's number counts its element's sites in the structure's order.", "The gradients are those of the magnetic state, whose order, uneven filling of the orbitals or slight distortion can give a site a gradient or an asymmetry that the structure's symmetry forbids. Where it makes a site's atoms differ, the largest is given. An NQR line leaves out the hyperfine field of that order, which would split it.", "The remaining notes are on the crystal's structure and ground state.", "In our tests on oxides, the gap in r²SCAN with a U missed measured ones by 0.5 eV on average, and was about as often too wide as too narrow.", "r²SCAN+U can choose the wrong magnetic order, or give one to a crystal that really has none."], "caution": "The crystal's structure or ground state is in some doubt; see the notes after the results.", "structure": {"cell": {"a": 6.271, "b": 11.28, "c": 8.862, "beta": 99.65}, "sites": [["Mn", "2a", 0.0794, 0, 0.2219], ["Mn", "2a", 0.3964, 0.5359, 0.5631], ["Mn", "2a", 0.4144, 0.8394, 0.7708], ["Fe", "2a", 0.123, 0.3056, 0.4257], ["Fe", "2a", 0.1307, 0.6157, 0.1351], ["Fe", "2a", 0.3711, 0.2248, 0.863], ["P", "2a", 0.0569, 0.3354, 0.103], ["P", "2a", 0.1389, 0.0572, 0.5908], ["P", "2a", 0.3623, 0.7822, 0.4065], ["P", "2a", 0.445, 0.5067, 0.8943], ["O", "2a", 0.0119, 0.4612, 0.0343], ["O", "2a", 0.0763, 0.2466, 0.9754], ["O", "2a", 0.0715, 0.4827, 0.4324], ["O", "2a", 0.1259, 0.1404, 0.7277], ["O", "2a", 0.1155, 0.7961, 0.8031], ["O", "2a", 0.1419, 0.13, 0.4428], ["O", "2a", 0.1597, 0.8567, 0.3629], ["O", "2a", 0.2381, 0.508, 0.7733], ["O", "2a", 0.2647, 0.3373, 0.2246], ["O", "2a", 0.3465, 0.9842, 0.6229], ["O", "2a", 0.3556, 0.7171, 0.5593], ["O", "2a", 0.3808, 0.0484, 0.1971], ["O", "2a", 0.3757, 0.6903, 0.2781], ["O", "2a", 0.4231, 0.3526, 0.5761], ["O", "2a", 0.4262, 0.5935, 0.0249], ["O", "2a", 0.4901, 0.3799, 0.9608]], "relaxed_in": "r²SCAN+U (U = 1.7 eV on Mn and 2.5 eV on Fe)", "starting_structure": "a calculated one from the Materials Project"}, "values": {"sites": {"Mn1": {"Vzz_1e21_V_per_m2": -8.91, "asymmetry": 0.69, "Vzz_axis": "along a (towards a neighbouring O)", "isotope": "55Mn", "quadrupole_coupling_size_MHz": 71.1, "highest_NQR_line_MHz": 19.8}, "Mn2": {"Vzz_1e21_V_per_m2": -8.17, "asymmetry": 0.23, "Vzz_axis": "towards a neighbouring O", "isotope": "55Mn", "quadrupole_coupling_size_MHz": 65.2, "highest_NQR_line_MHz": 19.3}, "Mn3": {"Vzz_1e21_V_per_m2": -8.87, "asymmetry": 0.51, "Vzz_axis": "towards a neighbouring O", "isotope": "55Mn", "quadrupole_coupling_size_MHz": 70.7, "highest_NQR_line_MHz": 20.3}, "Fe1": {"Vzz_1e21_V_per_m2": 12.5, "asymmetry": 0.41}, "Fe2": {"Vzz_1e21_V_per_m2": 14.2, "asymmetry": 0.41}, "Fe3": {"Vzz_1e21_V_per_m2": 14.4, "asymmetry": 0.34}, "P1": {"Vzz_1e21_V_per_m2": -1.03, "asymmetry": 0.79}, "P2": {"Vzz_1e21_V_per_m2": -1.25, "asymmetry": 0.51}, "P3": {"Vzz_1e21_V_per_m2": -1.74, "asymmetry": 0.28}, "P4": {"Vzz_1e21_V_per_m2": -0.7, "asymmetry": 0.41}, "O1": {"Vzz_1e21_V_per_m2": 9.25, "asymmetry": 0.52, "isotope": "17O", "quadrupole_coupling_size_MHz": 5.72, "highest_NQR_line_MHz": 1.64}, "O2": {"Vzz_1e21_V_per_m2": 8.47, "asymmetry": 0.58, "isotope": "17O", "quadrupole_coupling_size_MHz": 5.25, "highest_NQR_line_MHz": 1.49}, "O3": {"Vzz_1e21_V_per_m2": 9.26, "asymmetry": 0.55, "isotope": "17O", "quadrupole_coupling_size_MHz": 5.73, "highest_NQR_line_MHz": 1.63}, "O4": {"Vzz_1e21_V_per_m2": 8.11, "asymmetry": 0.54, "isotope": "17O", "quadrupole_coupling_size_MHz": 5.02, "highest_NQR_line_MHz": 1.43}, "O5": {"Vzz_1e21_V_per_m2": 8.61, "asymmetry": 0.27, "isotope": "17O", "quadrupole_coupling_size_MHz": 5.33, "highest_NQR_line_MHz": 1.58}, "O6": {"Vzz_1e21_V_per_m2": 8.38, "asymmetry": 0.67, "isotope": "17O", "quadrupole_coupling_size_MHz": 5.19, "highest_NQR_line_MHz": 1.45}, "O7": {"Vzz_1e21_V_per_m2": 8.86, "asymmetry": 0.47, "isotope": "17O", "quadrupole_coupling_size_MHz": 5.48, "highest_NQR_line_MHz": 1.58}, "O8": {"Vzz_1e21_V_per_m2": 8.6, "asymmetry": 0.46, "isotope": "17O", "quadrupole_coupling_size_MHz": 5.32, "highest_NQR_line_MHz": 1.54}, "O9": {"Vzz_1e21_V_per_m2": 8.53, "asymmetry": 0.47, "isotope": "17O", "quadrupole_coupling_size_MHz": 5.28, "highest_NQR_line_MHz": 1.52}, "O10": {"Vzz_1e21_V_per_m2": 8.65, "asymmetry": 0.66, "isotope": "17O", "quadrupole_coupling_size_MHz": 5.35, "highest_NQR_line_MHz": 1.5}, "O11": {"Vzz_1e21_V_per_m2": 8.0, "asymmetry": 0.73, "isotope": "17O", "quadrupole_coupling_size_MHz": 4.95, "highest_NQR_line_MHz": 1.37}, "O12": {"Vzz_1e21_V_per_m2": 8.67, "asymmetry": 0.26, "isotope": "17O", "quadrupole_coupling_size_MHz": 5.36, "highest_NQR_line_MHz": 1.59}, "O13": {"Vzz_1e21_V_per_m2": 7.82, "asymmetry": 0.5, "isotope": "17O", "quadrupole_coupling_size_MHz": 4.84, "highest_NQR_line_MHz": 1.39}, "O14": {"Vzz_1e21_V_per_m2": 8.84, "asymmetry": 0.51, "isotope": "17O", "quadrupole_coupling_size_MHz": 5.48, "highest_NQR_line_MHz": 1.57}, "O15": {"Vzz_1e21_V_per_m2": 8.5, "asymmetry": 0.58, "isotope": "17O", "quadrupole_coupling_size_MHz": 5.26, "highest_NQR_line_MHz": 1.49}, "O16": {"Vzz_1e21_V_per_m2": 9.3, "asymmetry": 0.47, "isotope": "17O", "quadrupole_coupling_size_MHz": 5.75, "highest_NQR_line_MHz": 1.66}}}, "ground_state": {"method": "r²SCAN+U", "program": "dft", "energy_above_hull_meV_per_atom": 11, "magnetic_order": "ferrimagnetic", "kind_of_order_is_decided_in_this_method": false}, "notes_on_the_results": {"notes": ["By Löwdin's projections, Mn1's d orbitals hold 5.20 electrons, and dxy + dx²−y² − (dxz + dyz)/2 − dz² is −0.04, with z along the axis of Vzz; Mn2's d orbitals hold 5.19 electrons, and dxy + dx²−y² − (dxz + dyz)/2 − dz² is −0.03, with z along the axis of Vzz; Mn3's d orbitals hold 5.19 electrons, and dxy + dx²−y² − (dxz + dyz)/2 − dz² is −0.03, with z along the axis of Vzz. These counts move charge from anions to cations, so they compare only between sites with like neighbours, and to about 0.03 electron. A positive imbalance makes Vzz more positive, but uneven p orbitals, which aren't counted, often outweigh it.", "The remaining notes are on the crystal's structure and ground state.", "The magnetic order is undecided, since the lowest states are too close to rank with confidence.", "The electrons with a U may settle in several states, and this is the lowest that a search found in this cell."]}, "run_times": {"this_property": ["r²SCAN+U single point with electric field gradients (52 atoms, 72 k-points, spin-polarised): 5.8 min on 16 vCPUs (Intel Xeon).", "r²SCAN+U single point (52 atoms, 72 k-points, spin-polarised): 6.4 min on 16 vCPUs (Intel Xeon).", "Together these used 3.2 vCPU-hours."]}}